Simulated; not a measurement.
{"formula": "Cu2HfTe2S", "space_group": "C2/m", "property": "point defect", "of": {"defect": "Nb on Hf's site"}, "method": {"name": "r²SCAN supercell at one k-point, searched from several starting structures in PBEsol, corrected for its size, and set against HSE06's band edges", "program": "VASP 6.6.1, with our DFT code for the band edges and the permittivity, and pydefect 0.10.1 for the correction", "known_error": "Twenty donors' levels were 0.15 eV from measured ones on average, but the seven deeper than 0.1 eV were 0.4 off and the worst 1.4; formation energies were 0.5 eV off for Schottky and Frenkel pairs, nearly all in halides, and a like calculation of neutral oxygen vacancies was 0.8 eV off; those tests had no host whose gap r²SCAN closes."}, "notes": ["Charges from +1 to −3 were calculated, in a supercell of 48 atoms whose images lie 10.8 Å apart. There, at one mean-value k-point, away from Γ, VASP relaxed 22 defect structures with PBEsol, and then, with r²SCAN, the best at each charge that the defect held. A relaxation stops, often at its first step in the second functional, once it is predicted to gain under 4 meV more in the first or 8 meV in the second, and that gain is counted. One that runs out of steps may have up to 50 meV left. The size correction (after Kumagai and Oba) uses a static permittivity of 10 to 26 by axis, from our DFT code's perturbation theory with r²SCAN. That functional gives this crystal a direct gap of only 0.38 eV, so the permittivity is a rough one, from a coarse k-mesh that avoids the points of high symmetry.", "Where Nb has a partly filled d or f shell, its levels are less sure, since r²SCAN misplaces such a shell.", "The remaining notes are on the crystal's structure and ground state.", "r²SCAN puts Cu's and Ag's filled d levels too high, so such a compound's gap is typically 0.6 to 1.1 eV too narrow, and can close."], "caution": "Some of these results are doubtful; see the notes after them.", "structure": {"cell": {"a": 20.422, "b": 3.977, "c": 7.238, "beta": 103.85}, "sites": [["Cu", "4i", 0.0536, 0, 0.1445], ["Cu", "4i", 0.2872, 0, 0.5806], ["Hf", "4i", 0.3565, 0, 0.9692], ["Te", "4i", 0.0689, 0, 0.7899], ["Te", "4i", 0.2511, 0, 0.2164], ["S", "4i", 0.403, 0, 0.6972]], "relaxed_in": "r²SCAN", "starting_structure": "a calculated one from the Open Quantum Materials Database"}, "values": {"host_band_gap_eV": 0.4, "stable_charges": [1, 0], "transition_levels": [{"charges": "+1/0", "above_valence_band_eV": 0.04, "below_conduction_band_eV": 0.36}], "formation_energy_with_fermi_level_at_valence_band_top_eV": {"+1": 1.05, "0": 1.1, "-1": 1.84}, "formation_energy_with_fermi_level_in_mid_gap_eV": 1.1, "growth_for_these_energies": {"favours_the_defect": "most", "chemical_potentials_from_elements_at_0_K_eV": {"Nb": -1.98, "Hf": -2.68}, "in_equilibrium_with": ["the phases into which the crystal would decompose, in its place", "elemental Cu", "solid Cu₇Te₄ from OQMD", "solid Cu₂HfTe₃ from the Materials Project", "solid Cu₃NbTe₄ from the Materials Project"]}, "unpaired_electrons": {"+1": 0, "0": 1}}, "ground_state": {"method": "r²SCAN", "program": "our DFT code", "energy_above_hull_meV_per_atom": 53, "magnetic_order": "none"}, "notes_on_the_results": {"notes": ["Aligned by the mean electrostatic potential, HSE06's valence-band top lies 0.30 eV below r²SCAN's, and its conduction-band bottom 0.04 eV above r²SCAN's, whose gap is 0.06 eV with the supercell's settings. Spin–orbit coupling is left out, and may narrow that gap by up to a few tenths of an eV. Unless it is said below, a deep level stays put while those edges move, so its depth changes by that edge's shift.", "No negative state was found to be stable in the gap (though the crossing (0/−1) lies only 0.34 eV inside the conduction band).", "At a charge of +1, it has 1 S at 2.32 Å, 5 Te at 2.77 to 3.11 Å and 1 Cu at 2.81 Å, where Hf had 1 S at 2.38 Å, 1 Cu at 2.83 Å and 5 Te at 2.84 to 3.11 Å. At a charge of 0, with one unpaired electron and 85% of the atoms' spin on one Nb, it has 1 S at 2.34 Å, 1 Cu at 2.81 Å and 5 Te at 2.84 to 3.11 Å, where Hf had 1 S at 2.38 Å, 1 Cu at 2.83 Å and 5 Te at 2.84 to 3.11 Å.", "These energies put the crystal 53 meV per atom above its competing phases of other formulas, so it is taken as level with them, which narrows the chemical potentials' range or fixes them.", "With the Fermi level at the valence-band top, the formation energy is 2.96 eV at a charge of −2 and 4.33 eV at −3. By these runs those charges are never stable, and in a larger cell the defect may not keep them.", "No growth is in equilibrium with so unstable a crystal. Its own atoms' chemical potentials are on average 0.05 eV higher than those that are used, and one element's may be many times that, which would shift the formation energies, but not the levels.", "The level (+1/0) lies inside r²SCAN's own valence band, and would leave the gap if it moved with that edge to HSE06's. The level (+1/0) lies so near the valence-band top that the charge +1 may not be stable. Only the nearest neighbours are listed, so longer bonds may be left out."]}, "run_times": {"this_property": ["Our DFT code, r²SCAN single point, 2 runs (12 atoms): 11 s (36 k-points) and 32 s (150 k-points) on 4 vCPUs (Intel Xeon).", "Our DFT code, r²SCAN single point with band energies, 2 runs (12 atoms, 96 k-points): 9 s (bands at 31 k-points) and 17 s (bands at 138 k-points) on 16 vCPUs (Intel Xeon).", "Our DFT code, r²SCAN single point with band energies, 4 runs (12 atoms): from 24 s (96 k-points, bands at 13 k-points) to 30 s (96 k-points, bands at 26 k-points) on 4 vCPUs (Intel Xeon), summing to 1.8 min.", "Our DFT code, HSE06 single point with band energies, 3 runs (12 atoms, 80 k-points): from 5.5 min (bands at 2 k-points) to 8.9 min (bands at 10 k-points) on 16 vCPUs (Intel Xeon), summing to 21 min.", "Our DFT code, HSE06 single point (12 atoms, 80 k-points): 3.6 min on 16 vCPUs (Intel Xeon).", "Our DFT code, r²SCAN DFPT permittivity and Born charges with their ground state (12 atoms, 36 k-points): 6.4 min on 16 vCPUs (Intel Xeon).", "Our DFT code, r²SCAN DFPT Γ-point phonons with their ground state (12 atoms, 36 k-points): 25 min on 16 vCPUs (Intel Xeon).", "pydefect, finite-size charge corrections, 27 runs: 2 to 3 s each on 4 vCPUs (AMD EPYC), summing to 67 s.", "Its runs, timed or not, include those on the perfect crystal, and any on an element, but not those behind its hull of competing phases."]}}